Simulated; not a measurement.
{"formula": "ZnBe2S3", "space_group": "Fdd2", "property": "point defect", "of": {"defect": "Al on Zn's site"}, "method": {"name": "r²SCAN supercell at one k-point, searched from several starting structures in PBEsol, corrected for its size, and set against HSE06's band edges", "program": "VASP 6.6.1, with our DFT code for the band edges and the permittivity, and pydefect 0.10.1 for the correction"}, "notes": ["Charges from +1 to −1 were calculated, in a supercell of 72 atoms whose images lie 10.0 Å apart. There, at one mean-value k-point, away from Γ, VASP relaxed eleven defect structures with PBEsol, and then, with r²SCAN, the best at each charge that the defect held. A relaxation stops, often at its first step in the second functional, once it is predicted to gain under 4 meV more in the first or 8 meV in the second, and that gain is counted. One that runs out of steps may have up to 50 meV left. The size correction (after Kumagai and Oba) uses a static permittivity of 7.7 to 7.8 by axis.", "The remaining notes are on the crystal's structure and ground state.", "The gap in r²SCAN is typically 20 to 30% too narrow, by our tests."], "caution": "Some of these results are doubtful; see the notes after them.", "structure": {"cell": {"a": 7.148, "b": 21.424, "c": 10.031}, "sites": [["Zn", "16b", 0.0017, 0.1696, 0], ["Be", "8a", 0, 0, 0.0005], ["Be", "8a", 0, 0, 0.4999], ["Be", "16b", 0.0009, 0.1656, 0.4991], ["S", "16b", 0.0018, 0.2576, 0.1332], ["S", "16b", 0.0161, 0.4212, 0.6233], ["S", "16b", 0.0162, 0.0825, 0.6174]], "relaxed_in": "r²SCAN", "starting_structure": "a calculated one from the Alexandria database"}, "values": {"host_band_gap_eV": 4.1, "stable_charges": [1, -1], "further_charges_may_be_stable": true, "transition_levels": [{"charges": "+1/-1", "above_valence_band_eV": 3.76, "below_conduction_band_eV": 0.34}], "formation_energy_with_fermi_level_at_valence_band_top_eV": {"+1": -2.08, "-1": 5.45}, "formation_energy_with_fermi_level_in_mid_gap_eV": -0.03, "growth_for_these_energies": {"favours_the_defect": "most", "chemical_potentials_from_elements_at_0_K_eV": {"Al": -0.28, "Zn": 0.0}, "in_equilibrium_with": ["the phases into which the crystal would decompose, in its place", "elemental Zn", "solid ZnS from the Materials Project", "solid ZnAl₂S₄ from the Materials Project"]}}, "ground_state": {"method": "r²SCAN", "program": "our DFT code", "energy_above_hull_meV_per_atom": 19, "magnetic_order": "none"}, "notes_on_the_results": {"notes": ["Aligned by the mean electrostatic potential, HSE06's valence-band top lies 0.46 eV below r²SCAN's, and its conduction-band bottom 0.09 eV above r²SCAN's, whose gap is 3.56 eV with the supercell's settings. Unless it is said below, a deep level stays put while those edges move, so its depth changes by that edge's shift.", "The level (+1/−1) takes more than one electron at once, but there the charge 0 lies 0.04 eV higher with its electron self-trapped (and its self-interaction taken out), so near that a negative U isn't shown.", "At a charge of +1, it has 4 S at 2.25 Å, where Zn had 4 S at 2.31 Å. At a charge of −1, it has 4 S at 2.28 to 2.51 Å and 2 Be at 2.41 Å, where Zn had 4 S at 2.31 Å, and lies 0.4 Å off the site, and 2 Be atoms have moved 0.9 Å towards the defect's site.", "These energies put the crystal 19 meV per atom above its competing phases of other formulas, which is within the functional's error, so it is taken as level with them, which narrows the chemical potentials' range or fixes them.", "The following capture's numbers are only for information, and aren't settled, since one of its two states is never stable. At a charge of 0 the defect can capture a hole from the valence-band top, which frees 3.81 eV. The atoms then move, by 3.2 amu^½ Å in mass-weighted distance, and give 0.94 eV to phonons, so the emission peaks at 2.87 eV. Of that relaxation, 0.12 eV is the correction for the cell's size, mostly for the ions' polarisation beyond it. The motion and its forces are only those within the cell. By the forces that set off that motion, the phonons' mean energy is 42 meV, and so the Huang–Rhys factor is 23. That makes the band 0.47 eV wide at half its height in the cold, and 0.57 eV at 300 K. The two states' parabolas cross 2.2 eV up, which is the classical barrier to capture without light. Any error in HSE06's gap passes into these energies. This capture is at the level (+1/0), 3.81 eV above the valence-band top and 0.29 eV below the conduction-band bottom. That isn't among the levels above, since the state at a charge of 0 misses being stable by 0.04 eV where it comes nearest. In that state the electron traps itself. 26% of its orbital is on one Al, with 35% in all on three S nearby. The Al's 4 bonds to S, of 2.25 Å, lengthen by between 0.06 and 0.19 Å. The Al moves 0.36 Å relative to those neighbours.", "With the Fermi level at the valence-band top, the formation energy is 1.73 eV at a charge of 0. By these runs that charge is never stable.", "With the Fermi level less than 2.08 eV above the valence-band top its energy is below zero, so it would form until it had pushed the Fermi level back.", "Only the nearest neighbours are listed, so longer bonds may be left out. HSE06 often makes so wide a gap too narrow, by a few tenths of an eV or, in the widest, by over 2 eV, so levels may lie further from one edge or both than is given, and one just inside the true gap may be missed. The edges' error also passes into the formation energies of charged states, and of those with a shallow or localised carrier."], "on_the_method": {"known_error": "Twenty donors' levels were 0.15 eV from measured ones on average, but the seven deeper than 0.1 eV were 0.4 off and the worst 1.4; formation energies were 0.5 eV off for Schottky and Frenkel pairs, nearly all in halides, and a like calculation of neutral oxygen vacancies was 0.8 eV off."}}, "run_times": {"this_property": ["Our DFT code, r²SCAN single point (24 atoms, 32 k-points): 13 s on 4 vCPUs (Intel Xeon).", "Our DFT code, HSE06 single point with band energies (24 atoms, 15 k-points, bands at 1 k-point): 45 s on 16 vCPUs (AMD EPYC).", "Our DFT code, r²SCAN single point with band energies (24 atoms, 63 k-points, bands at 4 k-points): 18 s on 4 vCPUs (Intel Xeon).", "Our DFT code, r²SCAN DFPT Γ-point phonons, permittivity and Born charges with their ground state (24 atoms, 32 k-points, further k-points of its own for the field's response): 78 s on 16 vCPUs (AMD EPYC).", "pydefect, finite-size charge corrections, 16 runs: 3 to 5 s each on 4 vCPUs (AMD EPYC), summing to 61 s.", "Its runs, timed or not, include those on the perfect crystal, and any on an element, but not those behind its hull of competing phases."]}}